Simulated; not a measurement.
{"formula": "Ba3LaNb3O12", "space_group": "R3m", "property": "spin–orbit splittings at the band edges", "method": {"name": "r²SCAN with spin–orbit coupling", "program": "dft", "known_error": "In our tests on 11 semiconductors with no atom heavier than tellurium, r²SCAN's split-off energies were typically 5% under the measured ones (in Carrier and Wei, arXiv:cond-mat/0403409), while its gaps are usually too narrow, and its spin splittings have had only one test against measurement (Sakano et al., arXiv:1205.3005)."}, "notes": ["The bands, and so the gap, were made self-consistent with spin–orbit coupling, with no atom moved.", "The remaining notes are on the crystal's structure and ground state.", "In a wide-gap oxide of Ti, V, Nb, Ta, Mo or W, the gap in r²SCAN is typically 0 to 15% below the measured edge of absorption, by our tests."], "caution": "Some of these results are doubtful; see the notes after them.", "values": {"r²SCAN_gap_without_the_coupling_eV": 3.29, "r²SCAN_gap_with_the_coupling_eV": 3.27, "valence_top_at": "Γ", "conduction_bottom_at": "Γ", "valence_spin_splitting_meV": 0, "valence_spin_splitting_coefficient_α_eV_Å": "under 0.05", "conduction_spin_splitting_meV": 0, "conduction_spin_splitting_coefficient_α_eV_Å": 0.09}, "measured": ["Measured on Ba3LaNb3O12 (R-3): band gap 4.07 eV (powder, diffuse reflectance onset)."], "structure": {"cell": {"a": 5.757, "c": 27.618}, "sites": [["Ba", "3a", 0, 0, 0], ["Ba", "3a", 0, 0, 0.157], ["Ba", "3a", 0, 0, 0.5785], ["La", "3a", 0, 0, 0.4326], ["Nb", "3a", 0, 0, 0.2896], ["Nb", "3a", 0, 0, 0.7134], ["Nb", "3a", 0, 0, 0.8646], ["O", "9b", 0.1639, 0.8361, 0.3292], ["O", "9b", 0.1671, 0.8329, 0.4977], ["O", "9b", 0.1652, 0.8348, 0.7445], ["O", "9b", 0.1679, 0.8321, 0.9129]], "relaxed_in": "r²SCAN", "starting_structure": "a calculated one from the Alexandria database"}, "ground_state": {"method": "r²SCAN", "program": "dft", "energy_above_hull_meV_per_atom": 49, "magnetic_order": "none"}, "notes_on_the_results": {"notes": ["Without the coupling, the conduction edge at Γ has three levels within 42 meV. With it, the second pair of levels there lies 37 meV higher than the first, and the third 115 meV higher. The closest fit to one threefold level has a split-off energy of 91 meV, with the reverse of the coupling's sign in p orbitals. That doesn't count as a value, since they may be unrelated f levels of La.", "Without the coupling, the valence edge isn't a threefold level that lies clear of the other bands, so it gets no split-off energy.", "Spins at the valence edge: the band's two branches lie within 1 meV of each other. Near Γ they have no splitting that is linear in k, or one with a coefficient under 0.05 eV Å. The fit gives about 0.006, which is too small to be resolved here.", "Spins at the conduction edge: the band's two branches lie within 1 meV of each other. Near Γ they part by 2αk, with a linear coefficient α of 0.09 eV Å across [0 0 1] and next to nothing along it. The spins circle round the point at right angles to k, in Rashba's pattern. Their component along any one axis makes up at most 50% of their squared length, with each direction of k weighted by its splitting squared. Rashba's pattern makes up 100% of the spins' squared length, with the same weights."]}, "run_times": {"this_property": ["r²SCAN+SOC single point with band energies (19 atoms, 32 k-points, with a search for the band edges over many further k-points): 46 s on 16 vCPUs (AMD EPYC)."]}}